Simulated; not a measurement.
{"formula": "ZnV3O8", "space_group": "Cm", "property": "band gap and magnetic moments under pressure", "method": {"name": "r²SCAN+U (U = 1 eV on V), from cells of slightly less and more volume with the shape and atoms relaxed, at 0 K", "program": "dft", "known_error": "In our tests of r²SCAN on nine mostly stiff crystals without moments, the gap's dE/d ln V was on average 1.0 eV from the measured one and its dE/dP 7 meV per GPa, though a soft crystal's error per GPa can be many times that, and those tests say nothing of a magnet's slopes."}, "notes": ["The remaining notes are on the crystal's structure and ground state.", "r²SCAN+U can choose the wrong magnetic order, or give one to a crystal that really has none.", "A U can give moments to a compound with one d electron that really has none, as it does the metal SrVO₃, and VO₂, whose ions really pair."], "caution": "Some of these results are doubtful; see the notes after them.", "values": {"gap_slope_with_pressure_meV_per_GPa": null, "gap_slope_with_log_volume_eV": null, "least_direct_gap_slope_with_log_volume_eV": null, "log_moment_slope_with_log_volume": -0.11, "hydrostatic_bulk_modulus_GPa": 149}, "structure": {"cell": {"a": 12.074, "b": 3.658, "c": 6.478, "beta": 106.25}, "sites": [["Zn", "2a", 0, 0, 0], ["V", "2a", 0.101, 0, 0.5708], ["V", "2a", 0.2969, 0, 0.0177], ["V", "2a", 0.4005, 0, 0.5886], ["O", "2a", 0.0706, 0, 0.312], ["O", "2a", 0.1527, 0, 0.9408], ["O", "2a", 0.2511, 0, 0.6509], ["O", "2a", 0.339, 0, 0.3082], ["O", "2a", 0.4421, 0, 0.922], ["O", "2a", 0.566, 0, 0.6085], ["O", "2a", 0.8179, 0, 0.0102], ["O", "2a", 0.9429, 0, 0.6265]], "relaxed_in": "r²SCAN+U (U = 1 eV on V)", "starting_structure": "a calculated one from the Alexandria database"}, "ground_state": {"method": "r²SCAN+U", "program": "dft", "energy_above_hull_meV_per_atom": 62, "band_gap_eV": 0.5, "magnetic_order": "ferromagnetic", "kind_of_order_is_decided_in_this_method": false}, "notes_on_the_results": {"notes": ["With 2% less and more volume (steps of 0.02 in ln V), and the shape and atoms relaxed, in the same magnetic order, the pressure changes by +3.31 and −2.64 GPa, which is a bulk modulus of 149 GPa. Each 1% of volume changes a by 0.29%, b by 0.20% and c by 0.55%, and the angles too.", "The r²SCAN+U gap changes by −64 meV when squeezed and by +89 meV when stretched. Those make no single slope. The squeezed side alone gives a dE/d ln V of 3.22 eV and the stretched side 4.43, and neither counts as a result.", "The least direct gap changes by −52 meV when squeezed and by +77 meV when stretched. Those make no single slope. The squeezed side alone gives a dE/d ln V of 2.61 eV and the stretched side 3.86, and neither counts as a result.", "The integral of the spin density's size, which is 0.13 μB per atom, changes by −0.03% when squeezed and by −0.48% when stretched, so d ln m/d ln V is −0.11. The net moment doesn't change.", "Its elastic constants didn't settle whether the structure is mechanically stable, and these results are for it with its symmetry kept.", "The remaining notes are on the crystal's structure and ground state.", "The crystal lies 62 meV per atom above another structure of this formula, a measured one (COD 1525827) in space group Iba2.", "The magnetic order is undecided, since the lowest states are too close to rank with confidence."]}, "run_times": {"this_property": ["r²SCAN+U relaxation in a fixed cell, 9 runs (12 atoms, 288 k-points, spin-polarised): from 40 s (2 steps) to 1.7 min (8 steps) on 16 vCPUs (AMD EPYC), summing to 10 min.", "r²SCAN+U single point with band energies, 3 runs (12 atoms, 288 k-points, spin-polarised): from 24 s (bands at 69 k-points) to 29 s (bands at 45 k-points) on 16 vCPUs (AMD EPYC), summing to 80 s.", "Together these used 3.1 vCPU-hours."]}}